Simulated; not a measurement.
{"series": "Core levels after adsorption of Mo(CO)6 on hydroxylated amorphous oxides", "what_changes": "the oxide", "about": "These values are gathered from the members' own records, and the series may have further members that aren't given here. A pair of members is compared in the methods that have both. The methods disagree on it if two put it in opposite orders, each by more than any stated margin, and it's otherwise too close to tell if one is within that margin. Signs are counted likewise. A percentage is null where the mean size is within the margin. Agreement between methods doesn't show that they're right.", "quantities": [{"quantity": "Mo 3d5/2 binding energy from the clean face's vacuum level, in eV", "methods_and_checks": ["Plane-wave PAW DFT in VASP 6.6.1, as the difference of total energies with and without a core hole, corrected on a surface for the hole's periodic images. Each functional takes the same structure, which r²SCAN+rVV10 in our DFT code relaxed, mostly from a learned potential's proposal. Each element's binding energies are tied to one measured line, so the functionals' agreement on their size shows little, and it's their changes between members that test them. The runs have a frozen core, and on our test molecules r²SCAN's 2p shifts of Al, Si, P and S were on average 6 to 7% larger than all-electron PySCF's, by up to 0.6 eV, and some metals' were off by as large a share or more. A small shift whose initial- and final-state parts nearly cancel can be off by a larger one. A member with unlike atoms of an element gives the sort that its note names. Unless the quantity names an element, that atom can be of another element from one member to the next, as the one that binds comes first. Outside metals each face has its own zero, its vacuum level, so a change of binding energy between faces includes that of their potentials, and spectra wouldn't show it as it stands. Members can differ in their site and coverage, and their own records have the known errors."], "members": [{"member": "amorphous SiO₂ with 4.1 OH per nm²", "note": "", "r²SCAN": 234.33, "HSE06": 234.34, "PBEsol": 234.23}, {"member": "amorphous InGaZnO₄ with 6.9 OH per nm²", "note": "", "r²SCAN": 233.68, "HSE06": 233.72, "PBEsol": 233.56}, {"member": "amorphous HfO₂ with 6.7 OH per nm²", "note": "", "r²SCAN": 234.0, "HSE06": 234.02, "PBEsol": 233.87}], "agreement": {"margin": 0.1, "all methods": {"on_each_member's_sign": {"agree": 3, "disagree": 0}, "on_each_pair's_order": {"agree": 3, "disagree": 0}}, "HSE06 against r²SCAN": {"on_each_member's_sign": {"agree": 3, "disagree": 0}, "on_each_pair's_order": {"agree": 3, "disagree": 0}, "mean_difference": 0.0233, "mean_absolute_difference_as_percent_of_the_mean_size": 0.0, "mean_absolute_difference_in_changes_between_members_as_percent_of_their_mean_size": 4.6}, "PBEsol against r²SCAN": {"on_each_member's_sign": {"agree": 3, "disagree": 0}, "on_each_pair's_order": {"agree": 3, "disagree": 0}, "mean_difference": -0.117, "mean_absolute_difference_as_percent_of_the_mean_size": 0.0, "mean_absolute_difference_in_changes_between_members_as_percent_of_their_mean_size": 4.6}}}, {"quantity": "shift from free Mo(CO)6's Mo bonded to 6 C, in eV", "methods_and_checks": ["Plane-wave PAW DFT in VASP 6.6.1, as the difference of total energies with and without a core hole, corrected on a surface for the hole's periodic images. Each functional takes the same structure, which r²SCAN+rVV10 in our DFT code relaxed, mostly from a learned potential's proposal. Each element's binding energies are tied to one measured line, so the functionals' agreement on their size shows little, and it's their changes between members that test them. The runs have a frozen core, and on our test molecules r²SCAN's 2p shifts of Al, Si, P and S were on average 6 to 7% larger than all-electron PySCF's, by up to 0.6 eV, and some metals' were off by as large a share or more. A small shift whose initial- and final-state parts nearly cancel can be off by a larger one. A member with unlike atoms of an element gives the sort that its note names. Unless the quantity names an element, that atom can be of another element from one member to the next, as the one that binds comes first. Outside metals each face has its own zero, its vacuum level, so a change of binding energy between faces includes that of their potentials, and spectra wouldn't show it as it stands. Members can differ in their site and coverage, and their own records have the known errors."], "members": [{"member": "amorphous SiO₂ with 4.1 OH per nm²", "note": "", "r²SCAN": -0.51, "HSE06": -0.51, "PBEsol": -0.56}, {"member": "amorphous InGaZnO₄ with 6.9 OH per nm²", "note": "", "r²SCAN": -1.17, "HSE06": -1.13, "PBEsol": -1.23}, {"member": "amorphous HfO₂ with 6.7 OH per nm²", "note": "", "r²SCAN": -0.85, "HSE06": -0.82, "PBEsol": -0.93}], "agreement": {"margin": 0.1, "all methods": {"on_each_member's_sign": {"agree": 3, "disagree": 0}, "on_each_pair's_order": {"agree": 3, "disagree": 0}}, "HSE06 against r²SCAN": {"on_each_member's_sign": {"agree": 3, "disagree": 0}, "on_each_pair's_order": {"agree": 3, "disagree": 0}, "mean_difference": 0.0233, "mean_absolute_difference_as_percent_of_the_mean_size": 2.8, "mean_absolute_difference_in_changes_between_members_as_percent_of_their_mean_size": 6.1}, "PBEsol against r²SCAN": {"on_each_member's_sign": {"agree": 3, "disagree": 0}, "on_each_pair's_order": {"agree": 3, "disagree": 0}, "mean_difference": -0.0633, "mean_absolute_difference_as_percent_of_the_mean_size": 7.5, "mean_absolute_difference_in_changes_between_members_as_percent_of_their_mean_size": 4.5}}}, {"quantity": "O 1s binding energy from the clean face's vacuum level, in eV", "methods_and_checks": ["Plane-wave PAW DFT in VASP 6.6.1, as the difference of total energies with and without a core hole, corrected on a surface for the hole's periodic images. Each functional takes the same structure, which r²SCAN+rVV10 in our DFT code relaxed, mostly from a learned potential's proposal. Each element's binding energies are tied to one measured line, so the functionals' agreement on their size shows little, and it's their changes between members that test them. The runs have a frozen core, and on our test molecules r²SCAN's 2p shifts of Al, Si, P and S were on average 6 to 7% larger than all-electron PySCF's, by up to 0.6 eV, and some metals' were off by as large a share or more. A small shift whose initial- and final-state parts nearly cancel can be off by a larger one. A member with unlike atoms of an element gives the sort that its note names. Unless the quantity names an element, that atom can be of another element from one member to the next, as the one that binds comes first. Outside metals each face has its own zero, its vacuum level, so a change of binding energy between faces includes that of their potentials, and spectra wouldn't show it as it stands. Members can differ in their site and coverage, and their own records have the known errors."], "members": [{"member": "amorphous SiO₂ with 4.1 OH per nm²", "note": "", "r²SCAN": 539.19, "HSE06": 539.2, "PBEsol": 539.16}, {"member": "amorphous InGaZnO₄ with 6.9 OH per nm²", "note": "", "r²SCAN": 538.69, "HSE06": 538.74, "PBEsol": 538.64}, {"member": "amorphous HfO₂ with 6.7 OH per nm²", "note": "", "r²SCAN": 538.79, "HSE06": 538.8, "PBEsol": 538.71}], "agreement": {"margin": 0.1, "all methods": {"on_each_member's_sign": {"agree": 3, "disagree": 0}, "on_each_pair's_order": {"agree": 2, "disagree": 0, "too_close_to_tell": 1}}, "HSE06 against r²SCAN": {"on_each_member's_sign": {"agree": 3, "disagree": 0}, "on_each_pair's_order": {"agree": 2, "disagree": 0, "too_close_to_tell": 1}, "mean_difference": 0.0233, "mean_absolute_difference_as_percent_of_the_mean_size": 0.0, "mean_absolute_difference_in_changes_between_members_as_percent_of_their_mean_size": 8.0}, "PBEsol against r²SCAN": {"on_each_member's_sign": {"agree": 3, "disagree": 0}, "on_each_pair's_order": {"agree": 2, "disagree": 0, "too_close_to_tell": 1}, "mean_difference": -0.0533, "mean_absolute_difference_as_percent_of_the_mean_size": 0.0, "mean_absolute_difference_in_changes_between_members_as_percent_of_their_mean_size": 10.0}}}, {"quantity": "shift from free Mo(CO)6's O bonded to C, in eV", "methods_and_checks": ["Plane-wave PAW DFT in VASP 6.6.1, as the difference of total energies with and without a core hole, corrected on a surface for the hole's periodic images. Each functional takes the same structure, which r²SCAN+rVV10 in our DFT code relaxed, mostly from a learned potential's proposal. Each element's binding energies are tied to one measured line, so the functionals' agreement on their size shows little, and it's their changes between members that test them. The runs have a frozen core, and on our test molecules r²SCAN's 2p shifts of Al, Si, P and S were on average 6 to 7% larger than all-electron PySCF's, by up to 0.6 eV, and some metals' were off by as large a share or more. A small shift whose initial- and final-state parts nearly cancel can be off by a larger one. A member with unlike atoms of an element gives the sort that its note names. Unless the quantity names an element, that atom can be of another element from one member to the next, as the one that binds comes first. Outside metals each face has its own zero, its vacuum level, so a change of binding energy between faces includes that of their potentials, and spectra wouldn't show it as it stands. Members can differ in their site and coverage, and their own records have the known errors."], "members": [{"member": "amorphous SiO₂ with 4.1 OH per nm²", "note": "", "r²SCAN": -0.59, "HSE06": -0.6, "PBEsol": -0.63}, {"member": "amorphous InGaZnO₄ with 6.9 OH per nm²", "note": "", "r²SCAN": -1.09, "HSE06": -1.05, "PBEsol": -1.16}, {"member": "amorphous HfO₂ with 6.7 OH per nm²", "note": "", "r²SCAN": -1.0, "HSE06": -1.0, "PBEsol": -1.09}], "agreement": {"margin": 0.1, "all methods": {"on_each_member's_sign": {"agree": 3, "disagree": 0}, "on_each_pair's_order": {"agree": 2, "disagree": 0, "too_close_to_tell": 1}}, "HSE06 against r²SCAN": {"on_each_member's_sign": {"agree": 3, "disagree": 0}, "on_each_pair's_order": {"agree": 2, "disagree": 0, "too_close_to_tell": 1}, "mean_difference": 0.01, "mean_absolute_difference_as_percent_of_the_mean_size": 1.9, "mean_absolute_difference_in_changes_between_members_as_percent_of_their_mean_size": 10.0}, "PBEsol against r²SCAN": {"on_each_member's_sign": {"agree": 3, "disagree": 0}, "on_each_pair's_order": {"agree": 2, "disagree": 0, "too_close_to_tell": 1}, "mean_difference": -0.0667, "mean_absolute_difference_as_percent_of_the_mean_size": 7.5, "mean_absolute_difference_in_changes_between_members_as_percent_of_their_mean_size": 10.0}}}, {"quantity": "C 1s binding energy from the clean face's vacuum level, in eV", "methods_and_checks": ["Plane-wave PAW DFT in VASP 6.6.1, as the difference of total energies with and without a core hole, corrected on a surface for the hole's periodic images. Each functional takes the same structure, which r²SCAN+rVV10 in our DFT code relaxed, mostly from a learned potential's proposal. Each element's binding energies are tied to one measured line, so the functionals' agreement on their size shows little, and it's their changes between members that test them. The runs have a frozen core, and on our test molecules r²SCAN's 2p shifts of Al, Si, P and S were on average 6 to 7% larger than all-electron PySCF's, by up to 0.6 eV, and some metals' were off by as large a share or more. A small shift whose initial- and final-state parts nearly cancel can be off by a larger one. A member with unlike atoms of an element gives the sort that its note names. Unless the quantity names an element, that atom can be of another element from one member to the next, as the one that binds comes first. Outside metals each face has its own zero, its vacuum level, so a change of binding energy between faces includes that of their potentials, and spectra wouldn't show it as it stands. Members can differ in their site and coverage, and their own records have the known errors."], "members": [{"member": "amorphous SiO₂ with 4.1 OH per nm²", "note": "", "r²SCAN": 292.79, "HSE06": 293.16, "PBEsol": 292.74}, {"member": "amorphous InGaZnO₄ with 6.9 OH per nm²", "note": "", "r²SCAN": 292.21, "HSE06": 292.62, "PBEsol": 292.15}, {"member": "amorphous HfO₂ with 6.7 OH per nm²", "note": "Its energy was slow to settle, probably as electrons drifted into a level that the hole pulls down, so every functional's value may include some or all of that transfer. Its values, but for PBEsol's, are from a second start, which stops sooner, with less transfer of electrons, and where a transfer is real the first may be the better.", "HSE06": 292.95, "PBEsol": 292.48}]}, {"quantity": "shift from free Mo(CO)6's C bonded to O and Mo, in eV", "methods_and_checks": ["Plane-wave PAW DFT in VASP 6.6.1, as the difference of total energies with and without a core hole, corrected on a surface for the hole's periodic images. Each functional takes the same structure, which r²SCAN+rVV10 in our DFT code relaxed, mostly from a learned potential's proposal. Each element's binding energies are tied to one measured line, so the functionals' agreement on their size shows little, and it's their changes between members that test them. The runs have a frozen core, and on our test molecules r²SCAN's 2p shifts of Al, Si, P and S were on average 6 to 7% larger than all-electron PySCF's, by up to 0.6 eV, and some metals' were off by as large a share or more. A small shift whose initial- and final-state parts nearly cancel can be off by a larger one. A member with unlike atoms of an element gives the sort that its note names. Unless the quantity names an element, that atom can be of another element from one member to the next, as the one that binds comes first. Outside metals each face has its own zero, its vacuum level, so a change of binding energy between faces includes that of their potentials, and spectra wouldn't show it as it stands. Members can differ in their site and coverage, and their own records have the known errors."], "members": [{"member": "amorphous SiO₂ with 4.1 OH per nm²", "note": "", "r²SCAN": -0.61, "HSE06": -0.6, "PBEsol": -0.66}, {"member": "amorphous InGaZnO₄ with 6.9 OH per nm²", "note": "", "r²SCAN": -1.19, "HSE06": -1.14, "PBEsol": -1.25}, {"member": "amorphous HfO₂ with 6.7 OH per nm²", "note": "Its energy was slow to settle, probably as electrons drifted into a level that the hole pulls down, so every functional's value may include some or all of that transfer. Its values, but for PBEsol's, are from a second start, which stops sooner, with less transfer of electrons, and where a transfer is real the first may be the better.", "HSE06": -0.81, "PBEsol": -0.92}]}]}